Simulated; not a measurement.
{"formula": "LaCo2Ga", "space_group": "R-3m", "property": "altermagnetism and spin splitting", "method": {"name": "r²SCAN", "program": "dft", "known_error": "Its classing of a given order agreed with a second analysis for all 137 antiferromagnets in our tests, so it is as sure as the calculated order and structure."}, "notes": ["The remaining notes are on the crystal's structure and ground state.", "r²SCAN puts the magnetic metals Cr, Fe and Co too low in energy beside many of their compounds, so one that has been made can seem unstable, most of all where that element is among its competing phases.", "r²SCAN can give a metal moments that are too large, or that the real one lacks, and can choose the wrong order."], "values": {"is_altermagnet": false, "largest_spin_moment_within_a_sphere_μB": 1.72}, "structure": {"cell": {"a": 4.194, "c": 15.423}, "sites": [["La", "3a", 0, 0, 0], ["Co", "6c", 0, 0, 0.178], ["Ga", "3b", 0, 0, 0.5]], "relaxed_in": "r²SCAN", "starting_structure": "a calculated one from the Alexandria database"}, "ground_state": {"method": "r²SCAN", "program": "dft", "energy_above_hull_meV_per_atom": 99, "magnetic_order": "antiferromagnetic"}, "notes_on_the_results": {"notes": ["In the calculated order, spins are parallel out to 4.85 Å, and opposed in all of the Co–Co pairs at 5.37 Å and in all at 5.49 Å. The real crystal's pattern can be another.", "It isn't an altermagnet, since a translation takes one spin's atoms to the other's, which makes the two spins' bands the same at every k-point. None of the orders that were searched is one.", "The remaining notes are on the crystal's structure and ground state.", "Another structure of this formula, one from Alexandria in space group Pmma, lies 46 meV per atom below the crystal."]}}